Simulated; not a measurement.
{"formula": "BaIrSnGe", "space_group": "P4/nmm", "property": "Mössbauer parameters", "of": {"nucleus": "193Ir"}, "method": {"name": "r²SCAN", "program": "dft", "known_error": "These runs use's own PAW data, which differ from the ground state's."}, "notes": ["Spin–orbit coupling is left out, which can move the gradients at and beside Ir and Sn. In our tests it moved some heavy elements' by next to nothing, and Bi's in Bi₂Se₃ by over half."], "structure": {"origin_choice": 2, "cell": {"a": 4.217, "c": 12.179}, "sites": [["Ba", "2c", 0.25, 0.25, 0.2422], ["Ir", "2a", 0.75, 0.25, 0], ["Sn", "2b", 0.75, 0.25, 0.5], ["Ge", "2c", 0.25, 0.25, 0.8952]], "relaxed_in": "r²SCAN", "starting_structure": "a calculated one from the Alexandria database"}, "values": {"sites": {"Ir": {"isomer_shift_mm_per_s": -0.44, "quadrupole_splitting_mm_per_s": 2.08, "Vzz_1e21_V_per_m2": 13.5, "asymmetry": 0, "Vzz_axis": "along c"}}}, "ground_state": {"method": "r²SCAN", "program": "dft", "energy_above_hull_meV_per_atom": 96, "magnetic_order": "none"}, "notes_on_the_results": {"notes": ["The parameters are for atoms at rest. Velocities are for the γ ray of 73 keV. The splitting has the sign of eQVzz, for the ground level's tabulated quadrupole moment Q of +751 mb (Stone, IAEA, INDC(NDS)-0833, 2021).", "By Löwdin's projections in the DFT code, Ir's d orbitals hold 8.09 electrons, and dxy + dx²−y² − (dxz + dyz)/2 − dz² is −0.25, with z along the axis of Vzz. These counts move charge from anions to cations, so they compare only between sites with like neighbours, and to about 0.03 electron. A positive imbalance makes Vzz more positive, but uneven p orbitals, which aren't counted, often outweigh it.", "The isomer shift is against Ir metal, from the density at the nucleus by a straight line that is fitted to the measured shifts of 7 sites. So few sites make the known error itself unsure, and five of them are complex ions, which we calculated in salts of our own choice."]}, "run_times": {"this_property": ["r²SCAN single point with electric field gradients (8 atoms, 1,960 k-points): 86 s on 4 vCPUs (Intel Xeon).", "r²SCAN single point with electric field gradients on a coarser k-mesh as a check (8 atoms, 864 k-points): 14 s on 4 vCPUs (Intel Xeon).", "r²SCAN single point (8 atoms, 392 k-points): 23 s on 4 vCPUs (Intel Xeon).", "Together these used 8.2 vCPU-minutes."]}}